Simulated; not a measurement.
{"formula": "Li5Pd6Ge", "space_group": "Cmmm", "property": "orbital make-up of the electronic states", "method": {"name": "r²SCAN, with Löwdin's projections of the states", "program": "our DFT code", "known_error": "In our tests on 61 crystals, our DFT code and VASP agreed within 0.05 eV on a centre and 1 point on a share nine times in ten, but another choice of orbitals often changes a share by 10 to 60% of itself, and typically moves a centre by 0.1 eV, or by 0.3 for an early metal's d and 0.7 for a metal's p."}, "notes": ["Our DFT code projects the states on free atoms' orbitals, made orthogonal by Löwdin's method, and our own script averages over energy, so counts and shares are approximate.", "A shell's centre is the mean energy of the middle 80% of its filled states, over all its element's atoms, and its marks are the means around their 10% and 90% points. Its count includes its share of the bonds, so a formally empty shell has one too.", "Energies are from the Fermi level, and states are counted down to −12 eV, or −17 for Ge 4s and Ge 4p. A shell may have gaps between its marks, so its centre is a mean and needn't be a level. Weight in a distant band can pull a mark far out, and the centre too.", "Densities of states are of both spins, and are converged to about 5%, except beside narrow peaks and in dips. Those at the Fermi level are averaged over about 0.1 eV, so beside a steep edge they take in its tail."], "caution": "Some of these results are doubtful; see the notes after them.", "values": {"filled_shells": {"Pd 4d": {"electrons_per_atom": 9.5, "centre_eV": -2.84, "lower_mark_eV": -4.2, "upper_mark_eV": -1.6}, "Ge 4s": {"electrons_per_atom": 1.4, "centre_eV": -9.33, "lower_mark_eV": -10.3, "upper_mark_eV": -2.1}, "Ge 4p": {"electrons_per_atom": 2.8, "centre_eV": -4.18, "lower_mark_eV": -5.6, "upper_mark_eV": -0.6}}, "states_at_the_fermi_level_per_eV_per_atom": 0.21, "mean_states_per_eV_per_atom_in_ranges_from_the_fermi_level": {"−1.5 to 0 eV": 0.37, "−0.3 to 0 eV": 0.21, "0 to 0.3 eV": 0.21, "0 to 1.5 eV": 0.26}, "shares_at_the_fermi_level_percent": {"Pd 4d": 31, "Ge 4p": 21, "Ge 4s": 2, "the rest": 46}, "states_at_the_fermi_level_per_eV_per_atom_of_its_element": {"Pd 4d": 0.13, "Ge 4s": 0.049, "Ge 4p": 0.53}}, "structure": {"cell": {"a": 4.226, "b": 12.587, "c": 5.911}, "sites": [["Li", "2a", 0, 0, 0], ["Li", "4i", 0, 0.3347, 0], ["Li", "4j", 0, 0.3293, 0.5], ["Pd", "4l", 0, 0.5, 0.2542], ["Pd", "8n", 0, 0.1646, 0.2485], ["Ge", "2d", 0, 0, 0.5]], "relaxed_in": "r²SCAN", "starting_structure": "a calculated one from the Open Quantum Materials Database"}, "ground_state": {"method": "r²SCAN", "program": "our DFT code", "energy_above_hull_meV_per_atom": 0, "magnetic_order": "none"}, "notes_on_the_results": {"notes": ["Within 1.5 eV of the Fermi level the density of states, per eV and atom and averaged over about 0.1 eV, is highest (0.86) at the lower end of that range. Within 1.5 eV of the Fermi level it is lowest (0.21) at −0.10 eV.", "The rest of the states lies in shells that aren't named, such as most elements' outer s, or in no orbital, as between the atoms. At the Fermi level it is so large that the named shells are a poor description. Most metals' empty p shells aren't projected on, so their neighbours' counts and shares take in part of that weight."]}, "run_times": {"this_property": ["Our DFT code, r²SCAN single point with density of states (12 atoms, 486 k-points, 2,816-point k-mesh for the density of states): 54 s on 16 vCPUs (Intel Xeon)."]}}